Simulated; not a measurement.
{"formula": "K2MgZn2Se4", "space_group": "C2/m", "property": "electric field gradients and quadrupole couplings", "method": {"name": "r²SCAN+rVV10", "program": "dft", "known_error": "In our tests on 74 crystals, 83 quadrupole couplings of various elements lay typically 10% from the measured ones, and within 25% four times in five, though small ones can be far off."}, "notes": ["The gradients are for atoms at rest. Vzz is the tensor's principal value of largest size. A coupling is the size of eQVzz/h, for the isotope's tabulated quadrupole moment Q (Stone, IAEA, INDC(NDS)-0833, 2021). A site's number counts its element's sites in the structure's order.", "The remaining notes are on the crystal's structure and ground state.", "The gap in r²SCAN+rVV10 is typically 20 to 30% too narrow, by our tests."], "values": {"sites": {"K": {"Vzz_1e21_V_per_m2": -0.64, "asymmetry": 0.33, "isotope": "39K", "quadrupole_coupling_size_MHz": 0.94, "highest_NQR_line_MHz": 0.479}, "Mg": {"Vzz_1e21_V_per_m2": 2.34, "asymmetry": 0.09, "isotope": "25Mg", "quadrupole_coupling_size_MHz": 11.3, "highest_NQR_line_MHz": 3.37}, "Zn": {"Vzz_1e21_V_per_m2": -3.47, "asymmetry": 0.49, "Vzz_axis": "towards a neighbouring Se", "isotope": "67Zn", "quadrupole_coupling_size_MHz": 10.2, "highest_NQR_line_MHz": 2.94}, "Se1": {"Vzz_1e21_V_per_m2": -6.55, "asymmetry": 0.11}, "Se2": {"Vzz_1e21_V_per_m2": 13.7, "asymmetry": 0.43}}}, "structure": {"cell": {"a": 15.407, "b": 3.964, "c": 7.649, "beta": 108.75}, "sites": [["K", "4i", 0.1236, 0, 0.5439], ["Mg", "2a", 0, 0, 0], ["Zn", "4i", 0.3283, 0, 0.019], ["Se", "4i", 0.2082, 0, 0.1869], ["Se", "4i", 0.4816, 0, 0.2268]], "relaxed_in": "r²SCAN+rVV10", "starting_structure": "a calculated one from the Alexandria database"}, "ground_state": {"method": "r²SCAN+rVV10", "program": "dft", "energy_above_hull_meV_per_atom": 0, "magnetic_order": "none"}, "run_times": {"this_property": ["r²SCAN+rVV10 single point with electric field gradients (9 atoms, 200 k-points): 11 s on 16 vCPUs (Intel Xeon)."]}}